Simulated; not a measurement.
{"formula": "Sr2UO2N2", "space_group": "I4/mmm", "property": "orbital make-up of the electronic states", "method": {"name": "r²SCAN, with Löwdin's projections of the states", "program": "our DFT code", "known_error": "In our tests on 61 crystals, our DFT code and VASP agreed within 0.05 eV on a centre and 1 point on a share nine times in ten, but another choice of orbitals often changes a share by 10 to 60% of itself, and typically moves a centre by 0.1 eV, or by 0.3 for an early metal's d and 0.7 for a metal's p."}, "notes": ["Our DFT code projects the states on free atoms' orbitals, made orthogonal by Löwdin's method, and our own script averages over energy, so counts and shares are approximate.", "A shell's centre is the mean energy of the middle 80% of its filled states, over all its element's atoms, and its marks are the means around their 10% and 90% points. Its count includes its share of the bonds, so a formally empty shell has one too.", "What a shell has below the lowest energy that is counted, as in the 2s bands of N, O and F, is left out, so its count can be short.", "Energies are from the valence-band top, and states are counted down to −12 eV. A shell may have gaps between its marks, so its centre is a mean and needn't be a level. Weight in a distant band can pull a mark far out, and the centre too.", "In reality the 5f states of U are much changed by spin–orbit coupling and by correlation, which are left out, so their figures are only a rough guide.", "The shares of the highest filled and the lowest empty state are means over any states that are degenerate with them. Those within 0.3 eV can differ, since a flatter band nearby can outweigh that state.", "The rest of the states lies in shells that aren't named, such as most elements' outer s, or in no orbital, as between the atoms. Most metals' empty p shells aren't projected on, so their neighbours' counts and shares take in part of that weight.", "The empty d shell of Sr is projected on for the shares, and not for the counts.", "The d shells of Sr and U are wide enough to take in part of the neighbours' states, so their weight in the filled states can be too high.", "The remaining notes are on the crystal's structure and ground state.", "In our tests against measurement, r²SCAN bound U₂N₃ too strongly, by 0.12 to 0.15 eV per atom, though it had UN's formation energy right.", "The gap in r²SCAN is typically 20 to 30% too narrow, by our tests.", "With spin–orbit coupling a gap in r²SCAN is usually too narrow, so it needn't be nearer the real one than the gap without."], "structure": {"cell": {"a": 4.227, "c": 12.993}, "sites": [["Sr", "4e", 0, 0, 0.3535], ["U", "2a", 0, 0, 0], ["O", "4e", 0, 0, 0.168], ["N", "4c", 0, 0.5, 0]], "relaxed_in": "r²SCAN", "starting_structure": "a calculated one from the Alexandria database"}, "values": {"filled_shells": {"U 6d": {"electrons_per_atom": 2.0, "centre_eV": -3.8, "lower_mark_eV": -5.5, "upper_mark_eV": -2.4}, "U 5f": {"electrons_per_atom": 2.7, "centre_eV": -2.22, "lower_mark_eV": -3.7, "upper_mark_eV": -0.7}, "O 2p": {"electrons_per_atom": 5.0, "centre_eV": -3.03, "lower_mark_eV": -4.1, "upper_mark_eV": -1.6}, "N 2p": {"electrons_per_atom": 3.9, "centre_eV": -2.4, "lower_mark_eV": -4.1, "upper_mark_eV": -0.9}}, "shares_within_0.3_eV_of_the_valence_band_top_percent": {"N 2p": 68, "U 5f": 19, "O 2p": 4, "Sr 4d": 3, "the rest": 5}, "shares_within_0.3_eV_of_the_conduction_band_bottom_percent": {"U 5f": 98, "Sr 4d": 1}, "shares_of_the_highest_filled_state_percent": {"N 2p": 95, "Sr 4d": 4, "the rest": 1}, "shares_of_the_lowest_empty_state_percent": {"U 5f": 99, "the rest": 1}}, "ground_state": {"method": "r²SCAN", "program": "our DFT code", "energy_above_hull_meV_per_atom": 30, "magnetic_order": "none"}, "run_times": {"this_property": ["Our DFT code, r²SCAN single point with density of states, 2 runs (7 atoms, 6×6×6 k-mesh, 14×14×14 k-mesh for the density of states): 6 s each on 16 vCPUs (AMD EPYC).", "Of these, the runs added for the analysis of the shells (methods run: r²SCAN) used 96 vCPU-seconds.", "Of these, the runs added for the analysis of the band edges (methods run: r²SCAN) used 96 vCPU-seconds.", "A calculation may also rest on runs that weren't added for it."]}}